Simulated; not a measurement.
{"film": "amorphous In–Ga oxide (In:Ga = 1:5)", "defect": "one added H", "method": "Plane-wave PAW DFT in VASP 6.6.1, with the potentials In_d, Ga_d_GW, Zn, O and H, at 450 eV, in a periodic amorphous cell of about 72 metal atoms, made self-consistent at the one k-point (¼, ¼, ¼). Each run begins with a rough one in PBEsol, which in a charged cell gives a BRMIX warning, as it starts from neutral atoms. Every run is a single point at a structure that r²SCAN relaxed in our DFT code, in a cell that a learned potential had quenched. A defect's structure is a minimum from a search about one site. It needn't be the lowest there, nor its charge the stable one. The cell has one defect for about 100 O, and a uniform background cancels any charge. Its O are matched to the perfect film's by the least movement, which also names any vacant site, and a distance from the defect is from the nearest of that site and its H. The O K edge is the absorption of X-rays by one O's 1s electron, in the dipole approximation, as the mean of three polarisations. The cell is made self-consistent, without spin, with a whole 1s electron or half of one taken from that O and from the cell, in the meta-GGA r²SCAN or LAK. With that density held, the empty levels are found at four special k-points. A line's energy is its level, plus the cost in total energy of the whole hole in the same functional, plus one constant for each method, which puts crystalline ZnO's highest peak at 537.6 eV, the median of seven published spectra, which span 1.1 eV. Lines are Gaussians, 1 eV wide at half height, and there are no vibrations or excitations of a second electron. Everything is for 528 to 548 eV. The edge is where the cross-section first reaches 0.25 Mb, the mean energy is weighted by it, and a peak is a maximum that stands out by 3% of the highest. An initial-state shift is the depth of r²SCAN's 1s level with no hole, less the mean in the perfect cell. For that, the levels of the half of the atoms that lie furthest from the defect are aligned with the perfect cell's. The O is the hydroxyl's, or at a vacancy the one within 4 Å whose level the vacancy changes most, up or down. It's compared with the O at the same site of the perfect film. A film's spectrum would be the mean over all its O. The initial-state shifts aren't corrected for the charged defect's periodic images or background. In, Ga and Zn count as bonded to O within 2.65, 2.35 and 2.5 Å, and to H within 2.45, 2.2 and 2.25, and H to O within 1.3.", "film's_making": "The film is modelled by 8 cubic, periodic and stoichiometric cells of 180 atoms, with no surface and no hydrogen of their own. A learned potential cooled each from a melt, at 10 K/ps from 1,900 to 700 K, at no pressure. r²SCAN relaxed the cells to zero pressure, though a cube keeps a shear stress of about 1 GPa, and aged them: it put a vacancy (neutral, and +2) or a proton at each O, or a hydride beside each metal atom, relaxed, undid that and relaxed again, and kept any form that was over 0.04 eV lower with no O–O or metal–metal bond. A wider search can still find lower ones. A sputtered or ALD film isn't made so, and its structure may differ.", "known_errors": "At three sites in r²SCAN with a whole hole, a 3×3×3 mesh in place of the four k-points changed the cross-section by 1% on average, and moved the edge and peaks by at most 0.1 eV, though a faint peak can come or go. No larger cell was tried, and no second code has repeated a spectrum.", "lab_check": "Six measured peaks of crystalline β-Ga₂O₃, In₂O₃ and Mg(OH)₂ were compared with our nearest ones. On the scale that we had fixed beforehand, from the highest peaks of ZnO and MgO, r²SCAN's with a whole hole were 1.0 eV off on average, or 30% of the peaks' spacing, which misses our bar of 15%. That matched different peaks of MgO, so after seeing the spectra we set the scale here on ZnO alone. On it the miss is 0.5 eV (15%) with a whole hole in either functional, which is no fresh test. Half a hole does as well on the oxides, but gives no separate first peak in the hydroxide. The heights weren't checked, and we found no measured spectrum of a film like these or of a defect.", "series": "O K edges: added H atoms in amorphous In–Ga oxide (In:Ga = 1:5)", "cell": {"name": "cell 6, site 110", "atoms_with_no_defect": "In12 Ga60 O108", "side_Å": 13.13, "film's_density_g/cm³": 5.5}, "charge": "+1", "hydrogen_is": "a hydroxyl", "atoms_within_4_Å_of_the_defect_or_described_below,_by_their_numbers_in_this_cell,_xyz_in_Å": "H 180: 0.00 0.00 0.00; O 110: 0.65 0.03 0.76; O 98: -0.85 0.22 -1.53; O 84: -1.34 -1.95 0.01; Ga 43: 0.09 1.31 2.08; In 0: 2.22 -1.06 -0.79; Ga 18: 0.56 -1.53 2.06; Ga 39: -2.45 -0.77 -0.95; O 151: 1.73 0.42 -2.12; In 5: -1.07 2.33 -1.09; O 142: -1.22 2.25 1.14; O 82: 1.39 -2.46 0.54; Ga 23: 0.14 -0.19 -3.05; O 119: 0.71 -2.10 -2.15; O 88: -3.08 0.85 -0.22; O 95: -0.24 -0.09 3.26; Ga 27: -0.34 -3.18 -0.94; O 169: -2.72 -0.54 2.23; O 161: 1.26 3.34 0.01; Ga 38: -2.92 1.23 1.66; O 125: 1.50 2.26 2.73; O 121: 2.11 -1.12 3.02; O 148: -0.61 -2.85 2.61; In 3: -2.56 -2.55 1.63", "O": "atom 110", "is": "a hydroxyl's O", "neighbours_(and_how_many_O_each_metal_has)": "Ga at 1.93 Å (4 O), Ga at 2.03 Å (5 O), In at 2.46 Å (6 O); H at 0.997 Å", "from_the_defect_Å": 1.0, "in_the_perfect_film": "Ga at 1.82 Å (4 O), Ga at 1.89 Å (5 O), In at 2.14 Å (6 O)", "moved_from_there_Å": 0.15, "initial-state_shift_in_r²SCAN_eV": 1.43, "of_which_the_change_from_the_perfect_film_eV": 1.64, "absorption_in_the_perfect_film": {"cross-section_in_Mb_at_every_0.5_eV_from_528_eV": {"r²SCAN, whole hole": "0.00 0.00 0.00 0.00 0.00 0.00 0.01 0.04 0.14 0.28 0.48 0.83 1.11 0.99 0.71 0.64 0.77 0.82 0.76 0.80 0.88 0.98 0.99 0.78 0.58 0.49 0.47 0.50 0.48 0.47 0.44 0.39 0.37 0.37 0.39 0.36 0.33 0.34 0.34 0.33 0.31", "r²SCAN, half a hole": "0.00 0.00 0.00 0.00 0.00 0.01 0.03 0.08 0.15 0.23 0.38 0.60 0.86 0.97 0.78 0.68 0.85 0.92 0.89 0.84 0.85 1.12 1.27 1.05 0.80 0.66 0.67 0.66 0.66 0.67 0.59 0.49 0.44 0.45 0.45 0.43 0.42 0.42 0.40 0.37 0.33", "LAK, whole hole": "0.00 0.00 0.00 0.00 0.00 0.00 0.01 0.05 0.15 0.29 0.48 0.81 1.08 0.98 0.72 0.66 0.76 0.79 0.74 0.78 0.85 0.92 0.91 0.73 0.55 0.47 0.45 0.47 0.45 0.46 0.46 0.42 0.39 0.37 0.37 0.35 0.33 0.34 0.33 0.31 0.29"}, "peaks_in_eV_(and_Mb)": {"r²SCAN, whole hole": "534.1 (1.12), 536.3 (0.83), 538.8 (1.01), 541.5 (0.50)", "r²SCAN, half a hole": "534.4 (0.98), 536.4 (0.92), 538.9 (1.27)", "LAK, whole hole": "534.1 (1.10), 536.3 (0.80), 538.7 (0.93)"}, "edge_eV": {"r²SCAN, whole hole": 532.39, "r²SCAN, half a hole": 532.57, "LAK, whole hole": 532.38}, "mean_energy_eV": {"r²SCAN, whole hole": 538.83, "r²SCAN, half a hole": 539.28, "LAK, whole hole": 538.81}}, "absorption_with_the_defect": {"cross-section_in_Mb_at_every_0.5_eV_from_528_eV": {"r²SCAN, whole hole": "0.00 0.00 0.00 0.00 0.00 0.00 0.00 0.00 0.00 0.00 0.01 0.07 0.20 0.39 0.64 0.98 1.03 0.89 0.95 1.14 1.43 1.42 1.25 1.17 1.04 0.87 0.76 0.67 0.56 0.53 0.52 0.46 0.41 0.41 0.36 0.31 0.30 0.33 0.31 0.26 0.25", "r²SCAN, half a hole": "0.00 0.00 0.00 0.00 0.00 0.00 0.00 0.00 0.00 0.01 0.03 0.11 0.19 0.29 0.48 0.73 0.87 0.77 0.66 0.81 0.97 1.01 1.18 1.30 1.36 1.39 1.32 1.08 0.91 0.94 0.88 0.72 0.64 0.56 0.46 0.41 0.43 0.43 0.37 0.33 0.34", "LAK, whole hole": "0.00 0.00 0.00 0.00 0.00 0.00 0.00 0.00 0.00 0.00 0.01 0.05 0.18 0.36 0.59 0.93 1.06 0.93 0.98 1.15 1.40 1.39 1.22 1.14 1.02 0.86 0.74 0.65 0.54 0.50 0.50 0.45 0.40 0.40 0.38 0.33 0.31 0.33 0.32 0.26 0.25"}, "peaks_in_eV_(and_Mb)": {"r²SCAN, whole hole": "535.8 (1.06), 538.2 (1.48)", "r²SCAN, half a hole": "536.0 (0.87), 540.4 (1.39)", "LAK, whole hole": "535.9 (1.07), 538.2 (1.44)"}, "edge_eV": {"r²SCAN, whole hole": 534.13, "r²SCAN, half a hole": 534.33, "LAK, whole hole": 534.21}, "mean_energy_eV": {"r²SCAN, whole hole": 539.63, "r²SCAN, half a hole": 540.44, "LAK, whole hole": 539.66}}, "change_from_the_perfect_film_eV": {"edge": {"r²SCAN, whole hole": 1.73, "r²SCAN, half a hole": 1.76, "LAK, whole hole": 1.83}, "mean energy": {"r²SCAN, whole hole": 0.8, "r²SCAN, half a hole": 1.16, "LAK, whole hole": 0.84}}, "run_times": ["r²SCAN ground state, with core levels and field gradients, in VASP, 2 runs (180 to 181 atoms): 535 to 748 s each on 16 vCPUs (Intel Xeon).", "r²SCAN single point with a core hole, and its absorption at that density, in VASP, 2 runs (180 to 181 atoms): 1,675 to 2,531 s each on 16 vCPUs (AMD EPYC, Intel Xeon).", "r²SCAN single point with half a core hole, and its absorption at that density, in VASP, 2 runs (180 to 181 atoms): 2,801 to 4,090 s each on 16 vCPUs (AMD EPYC).", "LAK single point with a core hole, and its absorption at that density, in VASP, 2 runs (180 to 181 atoms): 2,273 to 3,457 s each on 16 vCPUs (AMD EPYC).", "LAK ground state, with core levels and field gradients, in VASP, 2 runs (180 to 181 atoms): 712 to 1,110 s each on 16 vCPUs (AMD EPYC, Intel Xeon)."]}